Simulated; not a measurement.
{"formula": "Bi6TiO8(PO4)2", "space_group": "C2", "property": "dielectric response", "method": {"name": "r²SCAN perturbation theory, at 0 K", "program": "dft", "known_error": "In our tests of r²SCAN on salts of Pb or Bi, without spin–orbit coupling, the static permittivity was typically 17% from the measured one and up to 68% (12 crystals), and no electronic permittivity under 10 was compared with a measurement."}, "notes": ["r²SCAN can greatly overstate the polar distortion of a salt of Pb or Bi, and the frequencies and the static permittivity may then be well off.", "The indices and the reflectance, at normal incidence, hold well below the gap and above the vibrations, and the polarisability is by Clausius and Mossotti's relation. A single permittivity is a mean over directions, and the single index and the reflectance follow from the mean electronic permittivity. The principal indices are listed lowest first, and the birefringence is their spread.", "Tensors have x along a and y in the plane of a and b, and a Born tensor is that of the atom at its site's listed position, with a row for each direction of the field. An element's sites are numbered in the structure's order.", "The listed frequencies are harmonic, at Γ and transverse, with each degenerate set given once. Stability away from Γ wasn't calculated.", "The static permittivity is for a cell that keeps its shape, so it leaves out any part from a piezoelectric strain."], "structure": {"cell": {"a": 15.32, "b": 5.401, "c": 11.311, "beta": 132.47}, "sites": [["Bi", "4c", 0.0108, 0, 0.6779], ["Bi", "4c", 0.161, 0.4523, 0.9857], ["Bi", "4c", 0.1615, 0.4982, 0.6524], ["Ti", "2a", 0, 0.0185, 0], ["P", "4c", 0.1421, 0.5344, 0.2712], ["O", "2b", 0, 0.254, 0.5], ["O", "2b", 0, 0.7428, 0.5], ["O", "4c", 0.0671, 0.5187, 0.3156], ["O", "4c", 0.0878, 0.0715, 0.9439], ["O", "4c", 0.1017, 0.7726, 0.1633], ["O", "4c", 0.1143, 0.3101, 0.1638], ["O", "4c", 0.1681, 0.2652, 0.8178], ["O", "4c", 0.1725, 0.7612, 0.8224], ["O", "4c", 0.2253, 0.0567, 0.5912]], "relaxed_in": "r²SCAN", "starting_structure": "a calculated one from the Materials Project"}, "values": {"static_permittivity": 36.7, "electronic_permittivity": 4.94, "ionic_permittivity": 31.8, "refractive_index": 2.22, "principal_refractive_indices": [2.171, 2.235, 2.258], "birefringence": 0.086, "reflectance_below_the_gap": 0.144, "electronic_polarisability_Å3_per_formula_unit": 46.8, "static_permittivity_tensor": [[25.8, 0, -8.6], [0, 36.3, 0], [-8.6, 0, 48.1]], "electronic_permittivity_tensor": [[4.76, 0, -0.13], [0, 5.0, 0], [-0.13, 0, 5.05]], "born_charges_e": [{"site": "Bi1", "mean": 4.63, "tensor": [[3.64, -0.17, -0.71], [-0.25, 4.56, 0.15], [-0.4, 0.04, 5.69]]}, {"site": "Bi2", "mean": 4.43, "tensor": [[4.21, 0.88, 0.3], [0.26, 4.61, -0.01], [-0.09, 0.01, 4.48]]}, {"site": "Bi3", "mean": 4.23, "tensor": [[3.37, -0.17, 0.06], [-0.07, 4.57, 0.03], [0.39, 0.02, 4.75]]}, {"site": "Ti", "mean": 5.82, "tensor": [[7.46, 0, -0.32], [0, 5.46, 0], [-1.04, 0, 4.53]]}, {"site": "P", "mean": 4.26, "tensor": [[4.86, -0.21, 0.1], [0.1, 4.2, 0.06], [-0.06, 0.02, 3.74]]}, {"site": "O1", "mean": -2.72, "tensor": [[-1.95, 0, 0.2], [0, -2.82, 0], [-0.11, 0, -3.39]]}, {"site": "O2", "mean": -2.84, "tensor": [[-2.02, 0, 0.05], [0, -3.01, 0], [-0.1, 0, -3.48]]}, {"site": "O3", "mean": -2.34, "tensor": [[-3.07, 0.07, 0.27], [-0.19, -1.89, -0.1], [0.33, -0.09, -2.05]]}, {"site": "O4", "mean": -3.01, "tensor": [[-4.24, -1.11, 1.17], [-0.69, -2.41, -0.32], [1.16, -0.27, -2.39]]}, {"site": "O5", "mean": -2.51, "tensor": [[-1.73, 0.04, -0.31], [0.04, -3.31, 1.58], [-0.2, 1.3, -2.5]]}, {"site": "O6", "mean": -2.35, "tensor": [[-2.08, 0.15, 0.19], [0.3, -2.78, -1.1], [0.32, -0.75, -2.18]]}, {"site": "O7", "mean": -2.62, "tensor": [[-2.19, -0.07, 0.31], [-0.43, -2.75, 0.24], [0.59, 0.03, -2.91]]}, {"site": "O8", "mean": -2.69, "tensor": [[-2.16, -0.01, -0.41], [0.38, -2.85, -0.09], [-0.39, -0.44, -3.06]]}, {"site": "O9", "mean": -2.16, "tensor": [[-2.34, 0.26, -0.93], [0.22, -1.76, -0.04], [-1.01, 0.01, -2.39]]}], "infrared_active_frequencies_cm-1": [56, 60, 64, 65, 74, 75, 81, 85, 87, 88, 89, 92, 108, 113, 118, 122, 128, 134, 138, 141, 145, 153, 154, 162, 172, 177, 211, 228, 228, 251, 264, 277, 284, 294, 297, 306, 309, 323, 333, 351, 364, 374, 382, 400, 403, 419, 426, 427, 432, 445, 473, 485, 511, 515, 521, 524, 546, 549, 562, 564, 584, 590, 626, 666, 862, 888, 948, 968, 989, 1024, 1099, 1104], "permittivity_that_each_adds": [2.92, 1.31, 0.39, 0.41, 0.19, 0.05, 8.11, 0.47, 0.51, 0.85, 1.61, 0.03, 0.96, 2.11, 2.55, 0.15, 0.18, 0.38, 0.04, 0.51, 0.0, 0.01, 0.33, 0.0, 0.05, 0.0, 0.03, 0.18, 0.71, 0.3, 0.47, 0.9, 0.6, 0.33, 0.08, 0.93, 0.15, 0.36, 0.34, 0.1, 0.17, 0.02, 0.01, 0.12, 0.06, 0.0, 0.52, 0.04, 0.04, 0.03, 0.48, 0.0, 0.0, 0.02, 0.01, 0.02, 0.0, 0.0, 0.04, 0.01, 0.0, 0.01, 0.08, 0.04, 0.04, 0.17, 0.04, 0.0, 0.08, 0.0, 0.0, 0.11], "other_optical_frequencies_cm-1": [], "highest_polar_longitudinal_frequency_cm-1": 1152}, "ground_state": {"method": "r²SCAN", "program": "dft", "energy_above_hull_meV_per_atom": 0, "magnetic_order": "none"}, "notes_on_the_results": {"notes": ["Of the 31.8 that the ions add to the mean permittivity, 8.11 comes from the vibration at 81 cm⁻¹ (kinetic energy 41% O, 39% Bi and 13% P), 2.92 from that at 56 cm⁻¹ (67% Bi and 19% O) and 2.55 from that at 118 cm⁻¹ (63% O and 23% Bi). The polar vibrations' mean frequency, weighted by what each adds and taken over inverse squares, is 91 cm⁻¹.", "The lowest optical vibration's kinetic energy is 67% Bi and 19% O, and the highest one's 56% O and 43% P.", "The remaining notes are on the crystal's structure and ground state.", "Without spin–orbit coupling, a wide gap in r²SCAN of an oxide of Bi is typically within about 10% of the measured edge of absorption."]}, "run_times": {"this_property": ["r²SCAN DFPT Γ-point phonons, permittivity and Born charges with their ground state (25 atoms, 24 k-points, further k-points of its own for the field's response): 84 s on 16 vCPUs (AMD EPYC).", "r²SCAN DFPT Γ-point phonons with their ground state (25 atoms, 120 k-points): 3.5 min on 16 vCPUs (AMD EPYC).", "Together these used 78 vCPU-minutes."]}}